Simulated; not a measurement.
{"formula": "Zr2TiSi2", "space_group": "P4/mbm", "property": "altermagnetism and spin splitting", "method": {"name": "r²SCAN", "program": "dft", "known_error": "Its classing of a given order agreed with a second analysis for all 137 antiferromagnets in our tests, so it is as sure as the calculated order and structure."}, "notes": ["The remaining notes are on the crystal's structure and ground state.", "r²SCAN can give a metal moments that are too large, or that the real one lacks, and can choose the wrong order."], "structure": {"cell": {"a": 6.87, "c": 3.765}, "sites": [["Zr", "4g", 0.1738, 0.6738, 0], ["Ti", "2b", 0, 0, 0.5], ["Si", "4h", 0.3744, 0.8744, 0.5]], "relaxed_in": "r²SCAN", "starting_structure": "a calculated one from the Alexandria database"}, "values": {"is_altermagnet": false, "largest_spin_moment_within_a_sphere_μB": 0.78, "best_other_order_less_best_altermagnet_meV_per_magnetic_atom": -55}, "ground_state": {"method": "r²SCAN", "program": "dft", "energy_above_hull_meV_per_atom": 21, "magnetic_order": "antiferromagnetic"}, "notes_on_the_results": {"notes": ["In the calculated order, spins are opposed in all of the Ti–Ti pairs at 3.77 Å and in all at 4.86 Å. The real crystal's pattern can be another.", "It isn't an altermagnet, since a translation takes one spin's atoms to the other's, which makes the two spins' bands the same at every k-point. Of the orders that were searched, the best altermagnet lies 55 meV per Ti higher. That compares the best order of each sort on the structure and k-points of the search's rougher runs, and so leaves out what each gains by relaxing."]}}